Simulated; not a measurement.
{"series": "Pairs of As on a site of Te with a defect on a site of Te in zinc-blende CdTe, at the charge +1", "what_changes": "the partner", "about": "These values are gathered from the members' own records, and the series may have further members that aren't given here. A pair of members is compared in the methods that have both. The methods disagree on it if two put it in opposite orders, each by more than any stated margin, and it's otherwise too close to tell if one is within that margin. Signs are counted likewise. A percentage is null where the mean size is within the margin. Agreement between methods doesn't show that they're right.", "quantities": [{"quantity": "the relaxation volume with the Fermi level tied to the conduction band's edge, in Å³", "methods_and_checks": ["Plane-wave PAW DFT, from supercells' stresses, with each method on its own lattice. Against measurements, and as a share of their mean size, HSE06 missed the volumes of 12 dopants in Si, Ge, GaAs and diamond by 20% on average, the pressure shifts of 16 levels in Si, Ge, GaAs and InP by 19%, and the traceless dipoles of 6 defects in Si and diamond by 26%, with every clear sign right. Most of those levels' shifts are largely the band's own. No other host was checked, and so no oxide or nitride."], "members": [{"member": "As on a site of Te", "HSE06": 31.0, "DD-r²SCAN": 28.6, "r²SCAN": 27.3}, {"member": "P on a site of Te", "HSE06": 25.9, "DD-r²SCAN": 23.7, "r²SCAN": 22.3}, {"member": "a vacancy of Te", "HSE06": 31.2, "DD-r²SCAN": 29.7, "r²SCAN": 29.1}], "agreement": {"margin": 0.7, "all methods": {"on_each_member's_sign": {"agree": 3, "disagree": 0}, "on_each_pair's_order": {"agree": 2, "disagree": 0, "too_close_to_tell": 1}}, "DD-r²SCAN against HSE06": {"on_each_member's_sign": {"agree": 3, "disagree": 0}, "on_each_pair's_order": {"agree": 2, "disagree": 0, "too_close_to_tell": 1}, "mean_difference": -2.03, "mean_absolute_difference_as_percent_of_the_mean_size": 6.9, "mean_absolute_difference_in_changes_between_members_as_percent_of_their_mean_size": 17.0}, "r²SCAN against HSE06": {"on_each_member's_sign": {"agree": 3, "disagree": 0}, "on_each_pair's_order": {"agree": 2, "disagree": 0, "too_close_to_tell": 1}, "mean_difference": -3.13, "mean_absolute_difference_as_percent_of_the_mean_size": 10.7, "mean_absolute_difference_in_changes_between_members_as_percent_of_their_mean_size": 30.2}}}]}